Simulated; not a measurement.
{"formula": "CsHgAsSe3", "space_group": "P2_1/c", "property": "refractive index and optical absorption", "method": {"name": "r²SCAN+rVV10 by independent particles, moved to HSE06's gap, without excitons, local fields, phonons or spin–orbit coupling", "program": "dft", "known_error": "In our tests on 54 crystals with direct gaps over 1.2 eV, it missed the refractive index measured below the gap by 3% on average, while Abbe numbers were about a quarter too high, and absorption near the edge was often only half the measured."}, "notes": ["Local fields, which are strong in a molecule or a molecular ion, would lower the index most along its bonds, and can halve the birefringence. If p, d or f levels of Hg form a band edge, spin–orbit coupling mixes them, which can brighten a weak or forbidden transition, though not one that parity forbids, and can shrink the spread between polarisations.", "The onsets share the error of HSE06's gap. In our tests on 150 semiconductors to which it gave 1 to 4 eV, HSE06 missed the measured gap by 0.3 eV on average, and was up to about 1 eV too narrow in ionic ones.", "The remaining notes are on the crystal's structure and ground state.", "The gap in r²SCAN+rVV10 is typically 20 to 30% too narrow, by our tests."], "structure": {"cell": {"a": 6.973, "b": 14.833, "c": 9.607, "beta": 129.58}, "sites": [["Cs", "4e", 0.051, 0.1893, 0.2037], ["Hg", "4e", 0.3532, 0.0398, 0.7507], ["As", "4e", 0.2413, 0.5492, 0.8503], ["Se", "4e", 0.1842, 0.0778, 0.9188], ["Se", "4e", 0.2613, 0.6147, 0.0874], ["Se", "4e", 0.4348, 0.6636, 0.8035]], "relaxed_in": "r²SCAN+rVV10", "starting_structure": "a measured one from the Crystallography Open Database"}, "values": {"refractive_index_at_long_wavelengths": 2.53, "electronic_permittivity": 6.4, "refractive_index_at_589_nm": 2.84, "refractive_index_at_589_nm_by_polarisation": {"along b": 2.68, "nearly perpendicular to the ab plane": 2.92, "at 7° from a": 2.93}, "birefringence_at_long_wavelengths": 0.217, "birefringence_at_589_nm": 0.251, "abbe_number": null, "onset_of_direct_absorption_at_1_per_μm_eV": 2.41, "onset_above_band_gap_eV": 0.12, "onset_of_direct_absorption_at_10_per_μm_eV": 2.76, "direct_absorption_at_589_nm_per_μm": 0, "efficiency_of_an_ideal_solar_cell_0.5_μm_thick_by_direct_absorption_percent": 14.1}, "ground_state": {"method": "r²SCAN+rVV10", "program": "dft", "energy_above_hull_meV_per_atom": 0, "magnetic_order": "none"}, "notes_on_the_results": {"notes": ["Every transition is moved up by 0.47 eV, which makes the least direct gap 2.31 eV, as in HSE06. The band gap in HSE06 is 2.29 eV, and without phonons nothing is absorbed between the two.", "The transition across r²SCAN+rVV10's least direct gap, at Γ, is weak: its Kane energy 2|p|²/m is 0.67 eV, as a mean over polarisations. The first transition at that point whose mean Kane energy is 1 eV or more lies 0.45 eV higher.", "Some polarisation reaches 1 per μm at 2.32 eV, and at 2.56 eV all of them do, a spread of 0.24 eV. The first polarisation lies along b and the last at 9° from c, 90° apart.", "Up to 9 eV, the mean ε₂, smoothed by 0.1 eV, has peaks of 7.4 at 4.2 eV and 6.6 at 6.8 eV.", "The mean index rises by 0.4151 from 656 to 486 nm, for an Abbe number of 4.4, which doesn't count, since the crystal absorbs at or near those wavelengths.", "Sunlight (AM1.5G) offers 9.1 mA/cm² above the band gap of 2.29 eV, of which a film 500 nm thick on a mirror, with no reflection at its front, absorbs 7.7. With only the radiative loss of a perfect absorber with that gap, a film's efficiency would be 14.1%."]}, "run_times": {"this_property": ["HSE06 single point with band energies (24 atoms, 12 k-points, bands at 8 k-points): 57 s on 32 vCPUs (AMD EPYC).", "r²SCAN+rVV10 single point with independent-particle optics (24 atoms, 24 k-points, 12-point k-mesh for the optics, 316 bands, k·p interpolation between the k-points): 56 s on 16 vCPUs (AMD EPYC).", "r²SCAN+rVV10 single point with independent-particle optics (24 atoms, 24 k-points, 1 k-point for the optics, 47 empty bands): 37 s on 16 vCPUs (AMD EPYC).", "Together these used 55 vCPU-minutes."]}}